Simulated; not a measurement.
{"fragment": "Ni(acac)2", "formula": "NiC10H14O4", "covered_by": "H*, 4 in the cell, or 2.6 a nm²", "abbreviations": {"acac": "acetylacetonate, C5H7O2"}, "face": "NiSi(111)", "about": "Part of a network of reactions for the thermal atomic layer deposition of NiSi on itself. The slab was cut from the crystal at rev-vdW-DF2's lattice (a = 5.156, b = 3.364, c = 5.600 Å), and is 8.2 Å thick, with its lowest 57% of atoms held and Ni and Si outermost. In rev-vdW-DF2 it had the lowest surface energy, by only 1 to 3%, of 39 endings of 9 low-index faces that aren't polar, each in its smallest cell, at chemical potentials midway between those of the film's equilibria with its two neighbouring solids. In rev-vdW-DF2's tests of this slab with Cl, CO and an adatom, a finer k-mesh than the energies' moved an energy of adsorption by up to 0.01 eV (0.8%), a wider cell (where the site was the same) by 0.009 eV (0.7%), and more held layers by 0.03 eV (2.3%), where the percentages are of those energies' mean size.", "method": "Plane-wave PAW DFT in our DFT code. rev-vdW-DF2 made the structures and vibrations, from starts that learned potentials proposed, and r²SCAN+rVV10, optB88-vdW and RPBE are single points on those structures. optB88-vdW is close kin to rev-vdW-DF2, so their agreement shows little. RPBE has no dispersion, so it binds large fragments too weakly, to the slab and to each other. A star marks what is adsorbed. Energies are electronic, with no zero-point energy unless they say so. PET-MAD ran with D3 dispersion. The slab is Ni56Si64, with its lowest 68 atoms held, in a cell of 1.54 nm² by 25 Å, with a dipole correction. Its k-mesh is 2×2 shifted for structures and 3×3 shifted for energies, which are extrapolated from a Gaussian smearing of 0.2 eV. Each energy had a search for lower electronic states. rev-vdW-DF2's also tested for a magnet, and the other methods have spin only where it found one. In a bond or a structure the slab's atoms are marked (s) and the layer's (l), and z is from the slab's highest atom under the layer alone. Atoms count as bonded within 1.22 times the sum of their covalent radii plus 0.1 Å, and hollows of different stacking aren't told apart. Wavenumbers are with the slab held still, so by the reduced mass the stretch of a bond to one of its atoms is too low, by up to about half where that atom is much the lighter. The layer is held still too, so the stretch of a heavy atom's bond to one of its light atoms can be several times too low. The layer's copies are spectators, and whatever the equation names is added to them. Every structure has that same count, which stay whole on the slab but are arranged anew, and its energy is taken against the layer alone, as its own search arranged it, which needn't be the lowest way. What is added can squeeze the spectators into the rest of a small cell, which can cost more than on a wide face at this coverage. Only a metal atom that is added, bare or in a complex, may bond to spectators, and not if one of its ligands is their like. Any other bond to one counts as another species, and so as another step. Whether such a layer would form, or last at a process's temperature, isn't tested here.", "the_layer_alone_in_rev-vdW-DF2": {"copies_by_their_bonds": {"H to 1 Si": 4}}, "known_errors": ["Against 9 binding energies of H, O and small molecules on Ru, Rh and Ir, derived from measurements, the mean absolute error was 0.33 eV (29% of the mean size) in rev-vdW-DF2, 0.49 (43%) in r²SCAN+rVV10, 0.33 (29%) in optB88-vdW and 0.29 (25%) in RPBE. In rev-vdW-DF2, all of them were too strong. RPBE's error is mostly that of NH₃ and two alkanes, which it binds too weakly or not at all. In rev-vdW-DF2, 7 differences between them of over 0.2 eV (0.61 on average) were 25% off, and 100% had the right sign. So rev-vdW-DF2 missed our pass mark (0.2 eV and 25%, with differences under 50% off and 85% right in sign). Trends between faces are barely tested. No measured case had a halogen, a precursor or a large ligand, or was on Mo or a compound.", "In all 26 whole reactions that were checked against tabulated enthalpies (of metal halides, carbonyls and RuO₄), all four methods put the way from the gaseous precursor to the film too far uphill, by a mean 1.6 to 1.9 eV a molecule (47% to 57% of the mean size). Their spread doesn't show this error, and how it's shared among the steps is unknown.", "That check is of clean faces. Among spectators only two values were checked, water's binding among O on Ru and CO's barrier to burning among O on Rh (with 0.44 of a layer, against the measured 0.5), and the mean absolute error was 0.18 eV (20% of the mean size) in rev-vdW-DF2, 0.33 (37%) in r²SCAN+rVV10, 0.18 (21%) in optB88-vdW and 0.27 (30%) in RPBE. These are too few for a pass.", "A lower arrangement may exist. A fragment that is no step's reactant has seldom had such a start.", "Of 161 random states and tops on covered faces, a search twice as long from another seed found one lower by over 0.1 eV for 29 (18%), by 1.12 eV at most, and only a higher one for 25. It found one for 1 of the 2 that had none.", "In 14 random cases with no spin in the narrower cells, VASP's r²SCAN+rVV10 gave the saddles' heights over their two ends within 0.008 eV of this program's on average (1.0% of their mean size), and 0.04 eV at worst."], "search": "The learned potential PET-MAD relaxed 56 starts, and then 96 changes to the lowest. The starts brought the free molecule down onto the layer or into a hole in it, or took its poses from the clean face, so a lower form may lie behind a barrier. Another learned potential relaxed the lowest again. DFT relaxed 6 of the proposed structures. The given state is from one that was taken from the path of a step.", "reaction": "Ni(acac)2(g) → Ni(acac)2*", "its_energy_eV": {"covered": {"rev-vdW-DF2": -2.48, "r²SCAN+rVV10": -2.73, "optB88-vdW": -2.59, "RPBE": 0.1, "range": "2.83 eV, 143% of their mean size (0.25 eV without RPBE)", "signs": "differ, but only by RPBE's"}, "clean": {"rev-vdW-DF2": -2.47, "r²SCAN+rVV10": -2.86, "optB88-vdW": -2.65, "RPBE": -0.01}}, "rise_from_the_clean_face_eV": {"rev-vdW-DF2": -0.02, "r²SCAN+rVV10": 0.13, "optB88-vdW": 0.06, "RPBE": 0.11, "range": "0.15 eV, of values near zero (0.15 eV without RPBE)", "signs": "too near zero to tell"}, "entrance": "PET-MAD pressed the molecule through the layer onto the slab and lifted it off in several ways, and DFT relaxed only the highest point of the lowest one or two, with the height of its centre held and springs that keep its bonds from stretching far, which can raise it. A point whose layer then moved by over 0.8 Å is passed over, so the easiest way in may be lower. It lay 3.2 Å from the slab, and at -0.56 eV against the free molecule in rev-vdW-DF2. So no clear barrier over the gas was seen, but the potential may hide one further in.", "in_rev-vdW-DF2": {"bonded": "Ni to 1 Ni and 3 Si; C to 1 Si (×2); O to 1 Si (×2)", "bonded_on_the_clean_face": "Ni to 1 Si; C to 1 Si; O to 1 Si (×2)", "bonds_to_the_slab_Å": {"Ni1–Si(s)": [2.23, 2.32, 2.41], "Ni1–Ni(s)": [2.46], "C6–Si(s)": [1.97], "O7–Si(s)": [1.72], "O15–Si(s)": [1.78], "C22–Si(s)": [1.99]}, "own_bonds_Å": {"C2–C6": 1.53, "C6–O7": 1.44, "C6–C8": 1.5, "C8–C10": 1.36, "C10–C11": 1.49, "Ni1–O15": 2.09, "C10–O15": 1.39, "C16–C20": 1.51, "C20–O21": 1.22, "C20–C22": 1.52, "C22–C24": 1.49, "C24–C25": 1.5, "Ni1–O29": 1.98, "C24–O29": 1.25}, "bader_charge_e": -2.71, "bader_charges_e": {"Ni1": 0.08, "C2": 0.03, "C6": -0.06, "O7": -1.28, "C8": -0.06, "C10": 0.47, "C11": 0.04, "O15": -1.31, "C16": -0.01, "C20": 0.98, "O21": -1.11, "C22": -0.56, "C24": 0.89, "C25": -0.0, "O29": -1.12}, "work_function_eV": {"the_layer_alone": 4.91, "with_it": 4.17}, "to_the_nearest_spectators_Å": ["H3–H(l) 2.22", "O15–H(l) 3.02", "O21–H(l) 4.46"], "structure_Å": "Ni1 0.00 0.00 0.99; C2 4.57 0.31 2.67; H3 4.90 1.27 2.25; H4 4.04 0.51 3.62; H5 5.46 -0.30 2.88; C6 3.63 -0.39 1.70; O7 2.55 0.51 1.41; C8 3.17 -1.70 2.28; H9 3.93 -2.22 2.86; C10 1.94 -2.28 2.30; C11 1.60 -3.51 3.07; H12 1.24 -4.30 2.38; H13 2.47 -3.89 3.63; H14 0.78 -3.29 3.77; O15 0.85 -1.82 1.57; C16 -2.36 4.52 2.84; H17 -1.59 5.29 2.94; H18 -3.10 4.80 2.08; H19 -2.90 4.43 3.80; C20 -1.72 3.19 2.52; O21 -0.53 2.98 2.70; C22 -2.67 2.13 1.99; H23 -3.72 2.43 2.18; C24 -2.42 0.77 2.55; C25 -3.54 0.13 3.31; H26 -3.81 0.74 4.19; H27 -4.44 0.08 2.67; H28 -3.26 -0.88 3.63; O29 -1.33 0.17 2.45; Si(s) -1.50 -0.22 -0.64; Ni(s) -0.27 1.90 -0.55; Si(s) 1.85 0.88 -0.11; Si(s) 1.07 -1.82 -0.19; Si(s) 4.44 -0.87 -0.04; Si(s) -2.50 2.03 0.00; H(l) 6.81 1.77 1.23; H(l) -1.58 -3.60 1.46; H(l) 2.99 5.41 1.46"}, "notes": ["Ni(acac)2* is bound differently on the clean face (Ni to 1 Si; C to 1 Si; O to 1 Si (×2)), so the two faces' values are of unlike states."], "run_times": ["a search for a fragment's layers with the learned potential PET-MAD (157 atoms): 5,716 s on 16 vCPUs (Intel Xeon).", "anneals by molecular dynamics, and relaxations with a learned potential, and not DFT (124 atoms): 100 s on one shared H100.", "relaxations with a learned potential, and not DFT, 2 runs (124 to 153 atoms): 1 to 2 s each on one shared H100.", "rev-vdW-DF2 relaxation of a slab in our DFT code, 10 runs (124 to 153 atoms): 77 to 1,666 s each on 16 vCPUs (AMD EPYC, Intel Xeon).", "rev-vdW-DF2 single point on a slab in our DFT code, with a search for lower electronic states, 6 runs (124 to 153 atoms): 44 to 907 s each on 16 vCPUs (AMD EPYC, Intel Xeon).", "a search for a fragment's poses with the learned potential PET-MAD (149 atoms): 3,573 s on 16 vCPUs (AMD EPYC).", "a search for a fragment's poses among spectators with the learned potential PET-MAD (153 atoms): 1,993 s on 16 vCPUs (Intel Xeon).", "r²SCAN+rVV10 single point on a slab in our DFT code, with a search for lower electronic states, 4 runs (124 to 153 atoms): 222 to 719 s each on 16 vCPUs (AMD EPYC, Intel Xeon).", "optB88-vdW single point on a slab in our DFT code, with a search for lower electronic states, 4 runs (124 to 153 atoms): 85 to 311 s each on 16 vCPUs (AMD EPYC, Intel Xeon).", "RPBE single point on a slab in our DFT code, with a search for lower electronic states, 4 runs (124 to 153 atoms): 52 to 105 s each on 16 vCPUs (AMD EPYC, Intel Xeon).", "rev-vdW-DF2 force constants of an adsorbate by finite differences in our DFT code, 5 runs (153 atoms): 1,111 to 2,360 s each on 16 vCPUs (AMD EPYC, Intel Xeon).", "rev-vdW-DF2 relaxation with a molecule's height held in our DFT code, with the learned potential PET-MAD choosing the steps, 2 runs (153 atoms): 529 to 1,272 s each on 16 vCPUs (Intel Xeon).", "a run of our DFT code that needed more memory (153 atoms): 786 s on 16 vCPUs (AMD EPYC).", "rev-vdW-DF2 single point on a slab in our DFT code, with a search for lower electronic states (153 atoms): 1,402 s on 32 vCPUs (Intel Xeon)."]}